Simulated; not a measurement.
{"formula": "La2ZnPdO6", "space_group": "P2_1/c", "property": "point defect", "of": {"defect": "Zn on La's site"}, "method": {"name": "HSE06 supercell at one k-point, with the atoms held where r²SCAN left them after a search in PBEsol, and corrected for its size", "program": "VASP 6.6.1, with our DFT code for the band gap and the permittivities, and pydefect 0.10.1 for the correction", "known_error": "This sort of defect wasn't checked systematically, but donors' levels deeper than 0.1 eV were 0.3 eV from measured ones on average, and anion vacancies' 0.5 eV; it binds localised holes less deeply than our study in r²SCAN, by up to 2 eV in the widest gaps."}, "notes": ["Charges from +1 to −1 were calculated, in a supercell of 80 atoms whose images lie 11.2 Å apart. There, at one mean-value k-point, away from Γ, VASP relaxed ten defect structures with PBEsol, and then, with r²SCAN, the best at each charge that the defect held. A relaxation stops, often at its first step in the second functional, once it is predicted to gain under 4 meV more in the first or 8 meV in the second, and that gain is counted. One that runs out of steps may have up to 50 meV left. The size correction (after Kumagai and Oba) uses a static permittivity of 22 to 23 by axis.", "This Zn has no valence electron left to give once the defect's charge is −1, so at +1 the further holes are on the host's atoms. Only the nearest neighbours are listed, so longer bonds may be left out.", "The remaining notes are on the crystal's structure and ground state.", "The gap of an oxide of Zn, Cd, In or tetravalent Sn in r²SCAN is often half the real one."], "caution": "Some of these results are doubtful; see the notes after them.", "values": {"host_band_gap_eV": 2.94, "stable_charges": [1, 0, -1], "transition_levels": [{"charges": "+1/0", "above_valence_band_eV": 0.04, "below_conduction_band_eV": 2.89}, {"charges": "0/-1", "above_valence_band_eV": 0.48, "below_conduction_band_eV": 2.46}]}, "structure": {"cell": {"a": 5.583, "b": 5.652, "c": 9.673, "beta": 125.22}, "sites": [["La", "4e", 0.2594, 0.0451, 0.7496], ["Zn", "2a", 0, 0, 0], ["Pd", "2d", 0.5, 0, 0.5], ["O", "4e", 0.169, 0.0186, 0.253], ["O", "4e", 0.2573, 0.7064, 0.0448], ["O", "4e", 0.3409, 0.213, 0.0456]], "relaxed_in": "r²SCAN", "starting_structure": "a calculated one from the Alexandria database"}, "ground_state": {"method": "r²SCAN", "program": "our DFT code", "energy_above_hull_meV_per_atom": 0, "magnetic_order": "none"}, "notes_on_the_results": {"notes": ["VASP then ran HSE06 on four of the defect's structures and on the perfect cell, with the atoms held. Those are the states that were stable in r²SCAN or might become so, and the hybrid hasn't tested any other charge. The valence-band top is the perfect cell's highest level, moved by r²SCAN's step from its k-point to the true top, and the gap of 2.9 eV is HSE06's by our DFT code.", "As the Fermi level rises through the gap, the defect's charge goes from +1 to 0, then −1. (+1/0) lies 0.04 eV above the valence-band top and 2.89 eV below the conduction-band bottom. (0/−1) lies 0.48 eV above the valence-band top and 2.46 eV below the conduction-band bottom.", "Counting from the valence-band top, the study from r²SCAN's energies, in the same gap, has (+1/0) unsettled at 0.21 eV; (0/−1) at 0.45 eV. That study's energy at a charge of 0 isn't plain r²SCAN's, whose self-interaction tends to spread a carrier. The trapped hole's energy is taken from its orbital, as calculated in the same structure without that carrier.", "At a charge of −1, it has 4 O at 1.96 to 2.26 Å, where La had 8 O at 2.40 to 2.79 Å (of which 5 O are now 3.25 to 3.72 Å away), and lies 0.9 Å off the site. At a charge of 0, with one unpaired electron and 62% of the atoms' spin on one O, it has 4 O at 1.96 to 2.28 Å, where La had 8 O at 2.40 to 2.79 Å (of which 5 O are now 3.25 to 3.58 Å away), and lies 0.9 Å off the site. At a charge of +1, it has 6 O at 2.04 to 2.82 Å, where La had 8 O at 2.40 to 2.79 Å (of which 2 O are now 3.21 Å away), and lies 0.6 Å off the site, and one O atom has moved 1.3 Å towards the defect's site, and two O have formed a bond of 1.47 Å.", "At a charge of +1, HSE06 leaves a force of 0.9 eV/Å, net of any in the perfect cell, on an atom, so that state might gain up to some tenths of an eV by relaxing. With self-interaction taken out, the study in r²SCAN traps a hole 0.45 eV from the valence-band top, at a charge of 0. Methods can differ by half an eV or more on such a carrier, even on one structure.", "The level (+1/0) lies so near the valence-band top that the charge +1 may not be stable. In the study in r²SCAN, the last hole at a charge of +1 is bound hardly more deeply, if at all, than one that traps itself in the perfect crystal, which gains perhaps 0.15 eV with its self-interaction avoided. So it may belong or pass to the host, and that charge may not be stable. In such a compound of Pd, HSE06's gap may be too wide as well as too narrow, and the levels' depths err with it."]}, "run_times": {"this_property": ["Our DFT code, r²SCAN single point (20 atoms, 36 k-points): 16 s on 4 vCPUs (Intel Xeon).", "Our DFT code, HSE06 single point (20 atoms, 32 k-points): 1.9 min on 16 vCPUs (Intel Xeon).", "Our DFT code, r²SCAN single point with band energies (20 atoms, 72 k-points, bands at 4 k-points): 24 s on 4 vCPUs (Intel Xeon).", "Our DFT code, r²SCAN DFPT Γ-point phonons, permittivity and Born charges with their ground state (20 atoms, 75 k-points, further k-points of its own for the field's response): 82 s on 16 vCPUs (Intel Xeon).", "pydefect, finite-size charge corrections, 27 runs: 1 to 3 s each on 4 vCPUs, summing to 49 s.", "Its runs, timed or not, include those on the perfect crystal, and the semilocal search for the defect's structures."]}}